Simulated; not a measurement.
{"formula": "Lu2Mo3O12", "space_group": "C2/c", "property": "orbital make-up of the electronic states", "method": {"name": "r²SCAN, with Löwdin's projections of the states", "program": "our DFT code", "known_error": "In our tests on 61 crystals, our DFT code and VASP agreed within 0.05 eV on a centre and 1 point on a share nine times in ten, but another choice of orbitals often changes a share by 10 to 60% of itself, and typically moves a centre by 0.1 eV, or by 0.3 for an early metal's d and 0.7 for a metal's p."}, "notes": ["Our DFT code projects the states on free atoms' orbitals, made orthogonal by Löwdin's method, and our own script averages over energy, so counts and shares are approximate.", "A shell's centre is the mean energy of the middle 80% of its filled states, over all its element's atoms, and its marks are the means around their 10% and 90% points. Its count includes its share of the bonds, so a formally empty shell has one too.", "What a shell has below the lowest energy that is counted, as in the 2s bands of N, O and F, is left out, so its count can be short.", "Energies are from the valence-band top, and states are counted down to −12 eV. A shell may have gaps between its marks, so its centre is a mean and needn't be a level. Weight in a distant band can pull a mark far out, and the centre too.", "The shares of the highest filled and the lowest empty state are means over any states that are degenerate with them. Those within 0.3 eV can differ, since a flatter band nearby can outweigh that state.", "The rest of the states lies in shells that aren't named, such as most elements' outer s, or in no orbital, as between the atoms. Most metals' empty p shells aren't projected on, so their neighbours' counts and shares take in part of that weight.", "The d shell of Lu is wide enough to take in part of the neighbours' states, so its weight in the filled states can be too high.", "r²SCAN puts Lu's filled 4f levels too high, so their centre is too shallow, and their share of the highest filled states can be too high.", "These states are calculated without spin–orbit coupling, which would split Lu 4f.", "The remaining notes are on the crystal's structure and ground state.", "In a wide-gap oxide of Ti, V, Nb, Ta, Mo or W, the gap in r²SCAN is typically 0 to 15% below the measured edge of absorption, by our tests."], "structure": {"cell": {"a": 7.421, "b": 11.173, "c": 11.193, "beta": 109.12}, "sites": [["Lu", "8f", 0.1669, 0.123, 0.0902], ["Mo", "4e", 0, 0.8716, 0.25], ["Mo", "8f", 0.1492, 0.388, 0.5594], ["O", "8f", 0.0569, 0.4613, 0.9159], ["O", "8f", 0.0515, 0.2809, 0.4439], ["O", "8f", 0.1299, 0.207, 0.8934], ["O", "8f", 0.133, 0.0463, 0.457], ["O", "8f", 0.1729, 0.0381, 0.7205], ["O", "8f", 0.2348, 0.313, 0.7067]], "relaxed_in": "r²SCAN", "starting_structure": "a guess, made by putting other elements into another crystal's structure, and relaxing or resizing it with learned potentials"}, "values": {"filled_shells": {"Lu 5d": {"electrons_per_atom": 1.1, "centre_eV": -3.05, "lower_mark_eV": -4.8, "upper_mark_eV": -0.9}, "Lu 4f": {"electrons_per_atom": 14.0, "centre_eV": -1.73, "lower_mark_eV": -2.2, "upper_mark_eV": -1.3}, "Mo 4d": {"electrons_per_atom": 3.4, "centre_eV": -3.95, "lower_mark_eV": -5.0, "upper_mark_eV": -2.2}, "O 2p": {"electrons_per_atom": 4.7, "centre_eV": -2.19, "lower_mark_eV": -4.5, "upper_mark_eV": -0.4}}, "shares_within_0.3_eV_of_the_valence_band_top_percent": {"O 2p": 94, "Lu 4f": 3, "Lu 5d": 1, "Mo 4d": 1, "the rest": 2}, "shares_within_0.3_eV_of_the_conduction_band_bottom_percent": {"Mo 4d": 61, "O 2p": 28, "Lu 5d": 6, "the rest": 5}, "shares_of_the_highest_filled_state_percent": {"O 2p": 96, "Lu 5d": 1, "Lu 4f": 1, "Mo 4d": 1, "the rest": 1}, "shares_of_the_lowest_empty_state_percent": {"Mo 4d": 62, "O 2p": 24, "Lu 5d": 9, "the rest": 5}}, "ground_state": {"method": "r²SCAN", "program": "our DFT code", "energy_above_hull_meV_per_atom": 8, "magnetic_order": "none"}, "notes_on_the_results": {"notes": ["The remaining notes are on the crystal's structure and ground state.", "The crystal lies 8 meV per atom above another structure of this formula, one from the Materials Project in space group Pbcn."]}, "run_times": {"this_property": ["Our DFT code, r²SCAN single point with density of states (34 atoms, 75 k-points, 600-point k-mesh for the density of states): 1.9 min on 16 vCPUs (AMD EPYC)."]}}